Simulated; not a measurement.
{"formula": "As2O5", "space_group": "P2_12_12_1", "property": "piezoelectric response", "method": {"name": "r²SCAN, from the Berry phases and stresses of strained cells, the Born charges and the vibrations at Γ, at 0 K", "program": "dft", "known_error": "In our tests of r²SCAN on three crystals like wurtzite, d₃₃ was 2 to 20% from the measured one, and a soft crystal's coefficients, or those whose electrons' and atoms' parts largely cancel, can be much further off."}, "notes": ["The coefficients are the independent ones of one domain, in Voigt's notation, with x along a and y in the plane of a and b. e is for a held strain, and d for a free crystal. Both change sign in the inverted crystal.", "The remaining notes are on the crystal's structure and ground state.", "The gap in r²SCAN is typically 20 to 30% too narrow, by our tests."], "structure": {"cell": {"a": 4.643, "b": 8.49, "c": 8.692}, "sites": [["As", "4a", 0.1156, 0.0326, 0.284], ["As", "4a", 0.1221, 0.6528, 0.902], ["O", "4a", 0.0492, 0.0049, 0.4748], ["O", "4a", 0.0965, 0.3161, 0.5408], ["O", "4a", 0.1392, 0.1088, 0.7538], ["O", "4a", 0.1755, 0.52, 0.3306], ["O", "4a", 0.2109, 0.2233, 0.2525]], "relaxed_in": "r²SCAN", "starting_structure": "a measured one from the Crystallography Open Database"}, "values": {"largest_longitudinal_e_C_per_m2": 0.05, "largest_longitudinal_d_pC_per_N": 0.3, "largest_shear_d_pC_per_N": 1.6, "size_of_hydrostatic_d_pC_per_N": 0.0, "largest_longitudinal_g_mV_m_per_N": 4.3, "largest_thickness_coupling_k2_percent": 0.0, "largest_shear_thickness_coupling_k2_percent": 0.1, "largest_clamped_film_e31f_C_per_m2": 0.12, "largest_harvesting_figure_GPa": 0.15, "e_C_per_m2": {"e14": 0.12, "e25": -0.04, "e36": 0.05}, "d_pC_per_N": {"d14": 1.6, "d25": -0.5, "d36": 0.7}, "elastic_constants_GPa": {"C11": 222, "C12": 78.6, "C13": 75.3, "C22": 87.7, "C23": 88.8, "C33": 150, "C44": 74.6, "C55": 71.0, "C66": 73.6}}, "ground_state": {"method": "r²SCAN", "program": "dft", "energy_above_hull_meV_per_atom": 0, "magnetic_order": "none"}, "notes_on_the_results": {"notes": ["The longitudinal e is largest in size along (x, y, z) = (0.58, 0.58, 0.58), at +0.05 C/m². Of that, −0.02 comes from the electrons with the atoms held, and +0.07 from the atoms' shifts, to which the vibration at 301 cm⁻¹ (80% O and 20% As, by kinetic energy) gives +0.10.", "A plate's most nearly longitudinal thickness vibration has a coupling k² of under 0.1%, however the plate is cut. A shear thickness vibration's k² is up to 0.1%, with the normal along (x, y, z) = (0.69, 0.00, 0.73). Its motion is along (x, y, z) = (0.00, 1.00, 0.00), with an e of 0.08 C/m² in size and a stiffness at zero field of 74.1 GPa. The static permittivity along that normal is 9.4.", "In a film that its substrate holds in the plane, the transverse coefficient e₃₁,f, which is the charge on its faces for a stretch in the plane, is up to 0.12 C/m² in size, with the film's normal along a. With that normal, e₃₁,f is −0.12 C/m² for a stretch along (x, y, z) = (0.00, 0.71, −0.71), against +0.12 for one across that. Of the −0.12, +0.03 comes from the electrons with the atoms held, and −0.15 from the atoms' shifts. The harvesting figure e₃₁,f²/ε is up to 0.15 GPa, with the normal along a, where the film's relative permittivity is 10.5.", "In size, the largest longitudinal d is 0.3 pC/N, along (x, y, z) = (0.58, 0.58, 0.58). The largest voltage coefficient g of a plate with electrodes on its faces, which is d over the free crystal's permittivity, both along its normal, is 4.3 mV m/N, along (x, y, z) = (0.54, 0.60, 0.59). The largest shear coefficient of any cut is 1.6 pC/N in size, with the field along a, and the shear in the plane normal to the field. The crystal isn't polar, so an equal pressure on all sides gives no polarisation."]}, "run_times": {"this_property": ["r²SCAN DFPT Γ-point phonons, permittivity and Born charges with their ground state (28 atoms, 54 k-points, further k-points of its own for the field's response): 2.8 min on 16 vCPUs (AMD EPYC).", "r²SCAN single point with Berry-phase polarisation, 7 runs (28 atoms, 54 k-points): 29 to 38 s each on 4 vCPUs (AMD EPYC), summing to 4.2 min.", "Together these used 62 vCPU-minutes."]}}